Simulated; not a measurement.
{"material": "Hf0.5Zr0.5O2 with Al on 6.25% of the cation sites and Ta on 6.25% of the cation sites, as a (001) film at -2% biaxial strain", "series": ["Hf0.5Zr0.5O2 with 2 X on cation sites and 2 Ta on cation sites, in a cell of 32 formula units, as a (001) film at -2% strain: the element X changes", "Hf0.5Zr0.5O2 with 2 Al on cation sites and 2 Ta on cation sites, in a cell of 32 formula units, as a (001) film: the strain changes", "Fluorite oxides with 2 Al on cation sites and 2 Ta on cation sites, in a cell of 32 formula units, as a (001) film at -2% strain: the host changes"], "method": "Plane-wave PAW DFT in our DFT code, with static nuclei, in a neutral periodic cell of 32 formula units, Hf14Zr14Al2Ta2O64. Structures were searched with the learned potential PET-MAD, which also proposed the steps, and relaxed on r²SCAN+rVV10's forces at the k-point (¼, ¼, ¼). Values in r²SCAN, PBEsol and LDA are each relaxed again in that functional, on its own lattice, and HSE06's are single points on the r²SCAN+rVV10 structures. Energies, gaps and charges are taken on four k-points that include Γ, after a search for lower electronic states, which also tries spin in the main method, and in the others if the gap is narrow. A gap is between the last filled and the first empty level there, a defect's included. The smooth cutoff is centred at 570 eV, or 510 eV in HSE06. The film is a bulk cell with no surfaces, whose plane is held at this strain from the same composition's stress-free polar phase (positive is tensile). It can stretch and shear out of that plane. The polar phase's long axis is a, its polar and spacer layers alternate along b, and its polar axis is c. Space groups are those of the pure oxides. The starting state was tested for a plateau by relaxing its atoms further, towards 0.001 eV/Å, and then its cell if they moved, and any fall of over 0.5 meV per formula unit was kept. The reversed states and any minimum on a route weren't tested so. The cations are in one fixed quasi-random arrangement. Coordinations are Hoppe's effective ones, with their weighted bond lengths. The dopants' and vacancies' sites aren't searched again in the reversed state, so it can differ in energy. Uniform reversal is a climbing elastic band on which the rows of anions along c are held in step, as is the ions' net shift along a and b. The atoms are otherwise free. A barrier is its top over the starting state. That top wasn't tested for a second unstable direction, so a lower way may lie beside it. The polarisation is half the charge that a reversal moves along c, by Berry phases. Those phases, and the images' and the reversed state's energies, are at (¼, ¼, ¼). The steepest slope is the field along c at which the band's own path would run downhill throughout. Nothing is relaxed in a field, so it only estimates the intrinsic coercive field. Real films switch by nuclei and moving walls, at lower fields. The free path holds no atoms, and its barrier depends on the cell's size. It was searched with PET-MAD, on which its way between the saddles rests. The other methods have only the saddle that is highest in the main one.", "known_errors": ["The checks against measurements give mean differences, for r²SCAN+rVV10 unless another method is named. Our marks were set beforehand. A value's is in brackets, and changes between compositions or stresses have to be within 50% of their size, with 80% going the right way.", "The polarisation by the tetragonal route, against spontaneous ones inferred from Y-doped HfO2 films: 12% off on 3 values (mark 20%). This met our marks.", "That polarisation, against √3 times the remanent one of (111) HfO2 films with Ce, Y or Zr: 2.1 times as large on 5 values (mark 20%); the changes are 46% off; 2 of 2 go the right way. This missed our marks. A remanent value counts only the part of a film that is polar and switches.", "The steepest slope of a uniform reversal's energy against its polarisation, on the route where it's least, against the coercive fields along c of (111) HfO2 films with Ce, Y or Zr: 7.7 times as large on 5 values (mark 50%). This missed our marks. Films switch by nuclei and moving walls.", "Barriers have no measured values. Other dopants weren't checked, nor the effects of vacancies or strain.", "VASP's r²SCAN+rVV10 differs by 4% on 22 barriers (of 74 meV per formula unit on average).", "In undoped crystals, on 24 barriers (of 106 meV per formula unit on average), the differences from the RPA are 5% for r²SCAN+rVV10, 7% for r²SCAN, 5% for PBEsol, 9% for LDA and 12% for HSE06.", "The free path is searched twice, the second time harder, and the lower sound one is kept. ", "Our DFT code warns that the Berry phases' mesh is coarse, but 2×2×4 k-points changed 15 polarisations by 0.3% at most.", "Another quasi-random arrangement of the dopants changed 48 uniform barriers by 11% on average, and 37 meV per formula unit at most."], "doubts": ["Some of these results are doubtful; see the notes after them."], "starting_state": {"r²SCAN+rVV10": {"a_b_c_A": [5.147, 4.898, 5.105], "angles_deg": [90.7, 89.4, 90.0], "volume_per_cation_site_A3": 32.17, "by_element": {"Al": {"coordination": 5.2, "bond_A": 1.916, "bader_charge_e": 2.6}, "Hf": {"coordination": 6.7, "bond_A": 2.112, "bader_charge_e": 2.72}, "Zr": {"coordination": 6.7, "bond_A": 2.127, "bader_charge_e": 2.69}, "Ta": {"coordination": 6.6, "bond_A": 2.03, "bader_charge_e": 3.04}, "O": {"coordination": 3.3, "bond_A": 2.096, "bader_charge_e": -1.36}}, "mean_anion_shifts_from_fluorite_A": {"tetragonal_along_a": 0.35, "polar_along_c": 0.28, "antipolar_along_c": 0.315}, "mean_stress_in_the_plane_GPa": -9.3}, "gap_eV": {"r²SCAN+rVV10": 4.15, "HSE06": 5.3}}, "uniform_reversal": {"by the tetragonal structure": {"motion": "The threefold oxygens go back through their fluorite sites, and the same layers end polar.", "barrier_meV_per_formula_unit": {"r²SCAN+rVV10": 66.1, "r²SCAN": 63.4, "PBEsol": 62.2, "LDA": 58.9, "HSE06": 58.7}, "polarisation_uC_per_cm2": {"r²SCAN+rVV10": 56.8, "r²SCAN": 54.8, "PBEsol": 57.2, "LDA": 59.0}, "steepest_slope_as_a_field_there_and_back_MV_per_cm": {"r²SCAN+rVV10": [15.2, 18.0], "r²SCAN": [15.2, 18.1], "PBEsol": [14.9, 17.9], "LDA": [14.2, 17.3]}, "reversed_state's_energy_meV_per_formula_unit": {"r²SCAN+rVV10": 3.3, "r²SCAN": 3.6, "PBEsol": 2.7, "LDA": 2.7}, "r²SCAN+rVV10": {"tetragonal_minimum": "a distorted one, in which only 68% of the Hf and Zr that could have eight bonds keep them", "anions'_mean_travel_against_the_cations_A": 0.559, "effective_charge_of_an_anion_over_that_travel_e": -2.04, "images": {"charge_switched_uC_per_cm2": [0.0, 6.4, 16.1, 27.5, 36.2, 45.3, 55.4, 66.7, 77.6, 86.5, 98.6, 107.4, 113.7], "energy_meV_per_formula_unit": [0.0, 10.4, 38.7, 50.7, 45.7, 35.4, 27.8, 37.7, 57.7, 66.4, 46.6, 15.3, 3.3], "largest_force_left_eV_per_A": 0.04}}, "top": {"r²SCAN+rVV10": {"a_b_c_A": [5.147, 4.898, 5.114], "angles_deg": [90.0, 89.2, 90.0], "volume_per_cation_site_A3": 32.23, "by_element": {"Al": {"coordination": 4.3, "bond_A": 1.86, "bader_charge_e": 2.6}, "Hf": {"coordination": 6.5, "bond_A": 2.105, "bader_charge_e": 2.73}, "Zr": {"coordination": 6.3, "bond_A": 2.109, "bader_charge_e": 2.69}, "Ta": {"coordination": 5.8, "bond_A": 2.001, "bader_charge_e": 3.04}, "O": {"coordination": 3.1, "bond_A": 2.082, "bader_charge_e": -1.36}}, "mean_anion_shifts_from_fluorite_A": {"tetragonal_along_a": 0.323, "polar_along_c": -0.14, "antipolar_along_c": -0.127}, "mean_stress_in_the_plane_GPa": -11.5}, "gap_eV": {"r²SCAN+rVV10": 4.19, "HSE06": 5.34}}}, "with the layers changing roles": {"motion": "The spacer layers turn polar as the polar ones turn into spacers. Halfway is the Pbcn structure, or the tetragonal one where the antipolar shift vanishes.", "barrier_meV_per_formula_unit": {"r²SCAN+rVV10": 70.9, "r²SCAN": 68.9, "PBEsol": 62.9, "LDA": 60.5, "HSE06": 67.2}, "polarisation_uC_per_cm2": {"r²SCAN+rVV10": 56.9, "r²SCAN": 54.9, "PBEsol": 57.1, "LDA": 59.0}, "steepest_slope_as_a_field_there_and_back_MV_per_cm": {"r²SCAN+rVV10": [15.3, 13.3], "r²SCAN": [14.6, 12.6], "PBEsol": [14.3, 12.6], "LDA": [14.4, 12.6]}, "reversed_state's_energy_meV_per_formula_unit": {"r²SCAN+rVV10": 9.7, "r²SCAN": 10.1, "PBEsol": 9.0, "LDA": 9.0}, "antipolar_shift_near_halfway_A": {"r²SCAN+rVV10": 0.03, "r²SCAN": 0.03, "PBEsol": 0.02, "LDA": 0.02}, "r²SCAN+rVV10": {"anions'_mean_travel_against_the_cations_A": 0.558, "effective_charge_of_an_anion_over_that_travel_e": -2.05, "images": {"charge_switched_uC_per_cm2": [0.0, 8.1, 17.8, 27.2, 35.3, 47.3, 55.2, 66.7, 77.9, 88.2, 97.8, 106.7, 113.8], "energy_meV_per_formula_unit": [0.0, 12.2, 41.1, 60.9, 64.9, 61.0, 61.4, 66.3, 70.8, 63.5, 42.1, 19.6, 9.7], "largest_force_left_eV_per_A": 0.03}}, "top": {"r²SCAN+rVV10": {"a_b_c_A": [5.147, 4.898, 5.102], "angles_deg": [90.6, 91.2, 90.0], "volume_per_cation_site_A3": 32.15, "by_element": {"Al": {"coordination": 5.7, "bond_A": 1.947, "bader_charge_e": 2.6}, "Hf": {"coordination": 6.3, "bond_A": 2.099, "bader_charge_e": 2.73}, "Zr": {"coordination": 6.5, "bond_A": 2.122, "bader_charge_e": 2.69}, "Ta": {"coordination": 6.2, "bond_A": 2.02, "bader_charge_e": 3.04}, "O": {"coordination": 3.1, "bond_A": 2.09, "bader_charge_e": -1.36}}, "mean_anion_shifts_from_fluorite_A": {"tetragonal_along_a": 0.303, "polar_along_c": -0.096, "antipolar_along_c": 0.096}, "mean_stress_in_the_plane_GPa": -10.7}, "gap_eV": {"r²SCAN+rVV10": 4.23, "HSE06": 5.37}}}, "across the cation planes": {"motion": "The threefold oxygens go on through a plane of cations, by the Pbcm structure. That moves charge the opposite way to the other two routes.", "barrier_meV_per_formula_unit": {"r²SCAN+rVV10": 126.7, "r²SCAN": 137.9, "PBEsol": 126.7, "LDA": 125.1, "HSE06": 150.9}, "polarisation_uC_per_cm2": {"r²SCAN+rVV10": 70.5, "r²SCAN": 71.8, "PBEsol": 70.4, "LDA": 70.8}, "steepest_slope_as_a_field_there_and_back_MV_per_cm": {"r²SCAN+rVV10": [14.0, 14.4], "r²SCAN": [14.9, 15.2], "PBEsol": [14.8, 13.4], "LDA": [15.3, 13.6]}, "reversed_state's_energy_meV_per_formula_unit": {"r²SCAN+rVV10": 2.4, "r²SCAN": 2.6, "PBEsol": 1.9, "LDA": 1.7}, "r²SCAN+rVV10": {"anions'_mean_travel_against_the_cations_A": 0.72, "effective_charge_of_an_anion_over_that_travel_e": -1.97, "images": {"charge_switched_uC_per_cm2": [0.0, 7.9, 18.9, 33.4, 50.0, 68.7, 90.2, 108.3, 122.5, 133.0, 141.0], "energy_meV_per_formula_unit": [0.0, 10.4, 37.0, 77.4, 113.2, 126.7, 110.2, 72.5, 41.5, 13.5, 2.4], "largest_force_left_eV_per_A": 0.05}}, "top": {"r²SCAN+rVV10": {"a_b_c_A": [5.147, 4.898, 5.053], "angles_deg": [90.6, 90.0, 90.0], "volume_per_cation_site_A3": 31.85, "by_element": {"Al": {"coordination": 5.3, "bond_A": 1.939, "bader_charge_e": 2.6}, "Hf": {"coordination": 6.3, "bond_A": 2.11, "bader_charge_e": 2.72}, "Zr": {"coordination": 6.1, "bond_A": 2.113, "bader_charge_e": 2.67}, "Ta": {"coordination": 5.8, "bond_A": 1.984, "bader_charge_e": 3.01}, "O": {"coordination": 3.0, "bond_A": 2.077, "bader_charge_e": -1.35}}, "mean_anion_shifts_from_fluorite_A": {"tetragonal_along_a": 0.369, "polar_along_c": 0.624, "antipolar_along_c": 0.625}, "mean_stress_in_the_plane_GPa": -5.8}, "gap_eV": {"r²SCAN+rVV10": 3.97, "HSE06": 5.08}}}}, "easiest_uniform_route": {"r²SCAN+rVV10": "by the tetragonal structure", "r²SCAN": "by the tetragonal structure", "PBEsol": "by the tetragonal structure or with the layers changing roles (within 2 meV)", "LDA": "by the tetragonal structure or with the layers changing roles (within 2 meV)", "HSE06": "by the tetragonal structure"}, "lowest_free_path_found": {"search": "PET-MAD relaxed 14 paths, towards 3 reversed states. The one that was kept, by its r²SCAN+rVV10 top, began as the route across the cation planes, taken by single rows of oxygen. It has 6 high summits in PET-MAD, of which r²SCAN+rVV10 refined 1.", "barrier_meV_per_formula_unit": {"r²SCAN+rVV10": 35.4, "r²SCAN": 37.0, "PBEsol": 34.5, "LDA": 35.6, "HSE06": 39.3}, "PET-MAD": {"deepest_well_on_the_way_under_both_polar_states_meV_per_formula_unit": 43}, "r²SCAN+rVV10": {"barrier_eV_per_cell": 1.13, "barrier_over_the_lowest_uniform_one": 0.54, "rows_of_oxygen_at_the_top": {"under a fifth of the way": 7, "on their way": 1, "over four fifths of the way": 0}}, "top": {"r²SCAN+rVV10": {"a_b_c_A": [5.147, 4.898, 5.114], "angles_deg": [89.6, 89.8, 90.0], "volume_per_cation_site_A3": 32.23, "by_element": {"Al": {"coordination": 4.8, "bond_A": 1.889, "bader_charge_e": 2.59}, "Hf": {"coordination": 6.6, "bond_A": 2.11, "bader_charge_e": 2.72}, "Zr": {"coordination": 6.6, "bond_A": 2.127, "bader_charge_e": 2.68}, "Ta": {"coordination": 6.4, "bond_A": 2.029, "bader_charge_e": 3.03}, "O": {"coordination": 3.2, "bond_A": 2.092, "bader_charge_e": -1.36}}, "mean_anion_shifts_from_fluorite_A": {"tetragonal_along_a": 0.343, "polar_along_c": 0.355, "antipolar_along_c": 0.405}, "mean_stress_in_the_plane_GPa": -7.9}, "gap_eV": {"r²SCAN+rVV10": 4.23, "HSE06": 5.39}}}, "changes": {"from": "Hf0.5Zr0.5O2 with Al on 6.25% of the cation sites and Ta on 6.25% of the cation sites, as a (001) film at 0% biaxial strain", "the barrier to uniform reversal by the tetragonal structure, in meV per formula unit": {"r²SCAN+rVV10": 24.4, "r²SCAN": 28.0, "PBEsol": 21.0, "LDA": 13.8, "HSE06": 24.3, "methods_agree_on_the_sign": "yes"}, "the barrier to uniform reversal with the layers changing roles, in meV per formula unit": "Not compared, as the two cases' bands pass by different structures halfway.", "the barrier to uniform reversal across the cation planes, in meV per formula unit": {"r²SCAN+rVV10": -22.8, "r²SCAN": -28.4, "PBEsol": -23.0, "LDA": -17.9, "HSE06": -30.8, "methods_agree_on_the_sign": "yes"}, "the barrier on the lowest free path found, in meV per formula unit": {"r²SCAN+rVV10": 3.8, "r²SCAN": 11.3, "PBEsol": 1.2, "LDA": -2.2, "HSE06": 13.7, "methods_agree_on_the_sign": "no", "note": "The two paths lead to different reversed states, by different routes, which the methods can rank differently."}, "the polarisation that reverses by the tetragonal structure, in μC/cm²": {"r²SCAN+rVV10": 8.4, "r²SCAN": 9.6, "PBEsol": 8.0, "LDA": 6.6, "methods_agree_on_the_sign": "yes"}, "the polarisation that reverses across the cation planes, in μC/cm²": {"r²SCAN+rVV10": -3.7, "r²SCAN": -4.8, "PBEsol": -3.2, "LDA": -1.7, "methods_agree_on_the_sign": "yes"}}, "r²SCAN+rVV10_structure_at_the_top_by_the_tetragonal_structure": {"cell_A": [[10.294, 0.0, 0.0], [0.0, 9.797, 0.0], [0.135, 0.005, 10.228]], "fractional_positions": {"Al": "0.9858 0.9959 0.0279; 0.4879 0.5008 0.5162", "Hf": "0.9833 0.0100 0.5357; 0.0093 0.2309 0.7955; 0.9940 0.5021 0.5307; 0.0053 0.7575 0.2708; 0.2366 0.2406 0.5380; 0.2341 0.7472 0.5231; 0.5081 0.2525 0.2777; 0.5000 0.2596 0.7617; 0.4884 0.5092 0.0243; 0.5140 0.7367 0.2823; 0.7513 0.0130 0.7829; 0.7325 0.2541 0.0149; 0.7354 0.2522 0.5236; 0.7437 0.7515 0.0306", "Zr": "0.0066 0.2364 0.2751; 0.9903 0.4933 0.0276; 0.0065 0.7517 0.7865; 0.2653 0.0063 0.2768; 0.2615 0.0004 0.7800; 0.2469 0.2433 0.0333; 0.2502 0.4963 0.7785; 0.2400 0.7491 0.0279; 0.5000 0.0014 0.0213; 0.4908 0.0031 0.5235; 0.7591 0.0050 0.2766; 0.7662 0.5051 0.2807; 0.7623 0.5117 0.7736; 0.7480 0.7509 0.5285", "Ta": "0.2546 0.5056 0.2854; 0.5055 0.7349 0.7651", "O": "0.1579 0.1327 0.1714; 0.1063 0.1199 0.4154; 0.1354 0.1120 0.6654; 0.1005 0.1010 0.9266; 0.0912 0.3677 0.1399; 0.1722 0.3693 0.3885; 0.0830 0.3571 0.6391; 0.1525 0.3543 0.8879; 0.1519 0.6225 0.1646; 0.1041 0.6166 0.4010; 0.1484 0.6147 0.6518; 0.1050 0.6128 0.9088; 0.0822 0.8685 0.1134; 0.1621 0.8594 0.3677; 0.0795 0.8555 0.6198; 0.1710 0.8465 0.8632; 0.4043 0.1412 0.1448; 0.3575 0.1464 0.3986; 0.3868 0.1333 0.6458; 0.3552 0.1340 0.8963; 0.3316 0.4030 0.1397; 0.4189 0.4100 0.3756; 0.3377 0.3840 0.6369; 0.4022 0.3877 0.8873; 0.3966 0.6484 0.1387; 0.3460 0.6435 0.3828; 0.4096 0.6314 0.6298; 0.3562 0.6407 0.8819; 0.3328 0.9064 0.1096; 0.4159 0.8919 0.3698; 0.3317 0.8904 0.6191; 0.4242 0.8862 0.8607; 0.6528 0.1141 0.1403; 0.6040 0.1123 0.3942; 0.6374 0.1222 0.6474; 0.6003 0.1241 0.8900; 0.5759 0.3550 0.1101; 0.6739 0.3430 0.3522; 0.5749 0.3690 0.6000; 0.6548 0.3633 0.8589; 0.6456 0.6093 0.1434; 0.6013 0.6005 0.4064; 0.6494 0.6315 0.6567; 0.5988 0.6199 0.8892; 0.5878 0.8594 0.1343; 0.6589 0.8553 0.3827; 0.5809 0.8648 0.6384; 0.6604 0.8646 0.8864; 0.9108 0.1086 0.1517; 0.8550 0.1361 0.4035; 0.8856 0.1464 0.6564; 0.8531 0.1366 0.9038; 0.8366 0.3771 0.1272; 0.9220 0.3944 0.3739; 0.8258 0.4057 0.6107; 0.9055 0.3889 0.8735; 0.9003 0.6221 0.1577; 0.8584 0.6361 0.4068; 0.9006 0.6369 0.6572; 0.8545 0.6359 0.9074; 0.8420 0.8674 0.1503; 0.9092 0.8903 0.3910; 0.8329 0.8958 0.6395; 0.9126 0.8961 0.8955"}}, "notes_on_the_results": {"doubts": ["In PET-MAD the free path passes through a structure 43 meV per formula unit below both polar states. The barrier that is given counts from the start, and the climb out of that structure is larger."]}, "run_times": ["tighter r²SCAN+rVV10 relaxations of the phases in our DFT code, 7 runs (96 atoms): 54 to 192 s each on 8 vCPUs (AMD EPYC 9755, Intel Xeon, Intel Xeon 6975P-C).", "one route's r²SCAN+rVV10 relaxations and elastic bands in our DFT code, with starts and steps from PET-MAD, 4 runs (96 atoms): 823 to 1,447 s each on 8 vCPUs (AMD EPYC 9755).", "a search for paths with PET-MAD, and its r²SCAN+rVV10 saddles in our DFT code, 2 runs (96 atoms): 1,271 to 2,145 s each on 16 vCPUs (Intel Xeon 6975P-C, Intel Xeon Platinum 8488C).", "r²SCAN+rVV10 single points in our DFT code, with a search for lower electronic states and Bader charges (96 atoms): 2,079 s on 8 vCPUs (AMD EPYC 9755).", "the phases, bands and saddle relaxed again in r²SCAN, in our DFT code, with steps from PET-MAD (96 atoms): 2,622 s on 8 vCPUs (AMD EPYC 9755).", "tighter r²SCAN relaxations of the phases in our DFT code (96 atoms): 438 s on 8 vCPUs (AMD EPYC 9755).", "r²SCAN single points in our DFT code, with a search for lower electronic states (96 atoms): 1,062 s on 8 vCPUs (AMD EPYC 9755).", "the phases, bands and saddle relaxed again in PBEsol, in our DFT code, with steps from PET-MAD (96 atoms): 1,821 s on 8 vCPUs (AMD EPYC 9755).", "tighter PBEsol relaxations of the phases in our DFT code (96 atoms): 306 s on 8 vCPUs (AMD EPYC 9755).", "PBEsol single points in our DFT code, with a search for lower electronic states (96 atoms): 290 s on 8 vCPUs (AMD EPYC 9755).", "the phases, bands and saddle relaxed again in LDA, in our DFT code, with steps from PET-MAD (96 atoms): 1,859 s on 8 vCPUs (AMD EPYC 9755).", "tighter LDA relaxations of the phases in our DFT code (96 atoms): 165 s on 8 vCPUs (AMD EPYC 9755).", "LDA single points in our DFT code, with a search for lower electronic states (96 atoms): 204 s on 8 vCPUs (AMD EPYC 9755).", "HSE06 single points in our DFT code, with a search for lower electronic states (96 atoms): 84 s on one H100.", "r²SCAN+rVV10 single points in our DFT code, with a search for lower electronic states and Berry phases (96 atoms): 2,343 s on 8 vCPUs (AMD EPYC 9755).", "r²SCAN single points in our DFT code, with a search for lower electronic states and Berry phases (96 atoms): 2,066 s on 8 vCPUs (AMD EPYC 9755).", "PBEsol single points in our DFT code, with a search for lower electronic states and Berry phases (96 atoms): 669 s on 8 vCPUs (AMD EPYC 9755).", "LDA single points in our DFT code, with a search for lower electronic states and Berry phases (96 atoms): 678 s on 8 vCPUs (AMD EPYC 9755)."]}